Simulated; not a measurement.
{"formula": "Li2ZrF6", "space_group": "P-31m", "property": "formation and cohesive energy", "units": {"formation energy": "eV per atom", "cohesive energy": "eV per atom"}, "notes": ["The measured volume is a single paper's, mostly at room temperature, and other papers' can differ from it by 1 or 2%.", "These energies are for 0 K, without zero-point motion, and without spin–orbit coupling unless their method names it.", "The starting structure is a measured one from the Crystallography Open Database, with 9 atoms in the primitive cell.", "A method without structure_from relaxed the crystal itself. Its time sums all of its runs on this crystal, with any search of magnetic orders. A method with structure_from starts from that ground state, whose runs its time leaves out, and so does one with relaxed_again_from, which then relaxes the crystal by its own method. Runs on elements and free atoms, which many crystals share, are mostly left out too. Machines differ, so like runs' times can differ severalfold. K-points are counted before symmetry."], "calculated": {"the local density approximation": [{"method": "LDA", "program": "our DFT code", "notes": ["Its PAW files were made for PBE, and in tests two programs' LDA formation energies typically differed by 0.01 eV per atom, and by 0.02 in oxides."], "values": {"formation energy": -3.648}, "volume_above_measured_percent": -6.9, "vCPU_hours": 0.026, "longest_run": "Our DFT code, LDA relaxation (9 atoms, 5×5×5 k-mesh, 6 steps): 5 s on 4 vCPUs (AMD EPYC)"}], "GGAs": [{"method": "BLYP", "program": "our DFT code", "values": {"formation energy": -3.57}, "volume_above_measured_percent": 6.2, "vCPU_hours": 0.026, "longest_run": "Our DFT code, BLYP relaxation (9 atoms, 5×5×5 k-mesh, 6 steps): 5 s on 4 vCPUs (AMD EPYC)"}, {"method": "PBE", "program": "our DFT code", "values": {"formation energy": -3.42}, "volume_above_measured_percent": 4.4, "vCPU_hours": 0.026, "longest_run": "Our DFT code, PBE single point (9 atoms, 8×8×8 k-mesh): 5 s on 4 vCPUs (AMD EPYC)"}, {"method": "PBEsol", "program": "our DFT code", "values": {"formation energy": -3.427}, "volume_above_measured_percent": -0.2, "vCPU_hours": 0.024, "longest_run": "Our DFT code, PBEsol single point (9 atoms, 5×5×5 k-mesh, spin-polarised): 4 s on 4 vCPUs (AMD EPYC)"}, {"method": "revPBE", "program": "our DFT code", "values": {"formation energy": -3.313}, "volume_above_measured_percent": 10.3, "vCPU_hours": 0.022, "longest_run": "Our DFT code, revPBE relaxation (9 atoms, 5×5×5 k-mesh, 6 steps): 5 s on 4 vCPUs (AMD EPYC)"}, {"method": "RPBE", "program": "our DFT code", "values": {"formation energy": -3.325}, "volume_above_measured_percent": 11.3, "vCPU_hours": 0.026, "longest_run": "Our DFT code, RPBE relaxation (9 atoms, 5×5×5 k-mesh, 6 steps): 5 s on 4 vCPUs (AMD EPYC)"}], "GGAs with dispersion forces": [{"method": "BEEF-vdW", "program": "VASP 6.6.1", "values": {"formation energy": -3.553}, "volume_above_measured_percent": 6.6}, {"method": "optB86b-vdW", "program": "VASP 6.6.1", "values": {"formation energy": -3.561}, "volume_above_measured_percent": 0.6}, {"method": "optB88-vdW", "program": "VASP 6.6.1", "values": {"formation energy": -3.643}, "volume_above_measured_percent": 0.5}, {"method": "PBE+D3", "program": "our DFT code", "values": {"formation energy": -3.45}, "volume_above_measured_percent": 1.1, "vCPU_hours": 0.028, "longest_run": "Our DFT code, PBE+D3 single point (9 atoms, 8×8×8 k-mesh): 5 s on 4 vCPUs (AMD EPYC)"}, {"method": "rev-vdW-DF2", "program": "VASP 6.6.1", "values": {"formation energy": -3.548}, "volume_above_measured_percent": 1.0}, {"method": "revPBE+D3", "program": "our DFT code", "values": {"formation energy": -3.369}, "volume_above_measured_percent": 3.0, "vCPU_hours": 0.027, "longest_run": "Our DFT code, revPBE+D3 relaxation (9 atoms, 5×5×5 k-mesh, 6 steps): 5 s on 4 vCPUs (AMD EPYC)"}, {"method": "rVV10", "program": "VASP 6.6.1", "values": {"formation energy": -3.584}, "volume_above_measured_percent": 0.9}, {"method": "vdW-DF-cx", "program": "VASP 6.6.1", "values": {"formation energy": -3.488}, "volume_above_measured_percent": 1.7}, {"method": "vdW-DF2", "program": "VASP 6.6.1", "values": {"formation energy": -3.747}, "volume_above_measured_percent": 4.6}, {"method": "vdW-DF3-opt2", "program": "VASP 6.6.1", "values": {"formation energy": -3.576}, "volume_above_measured_percent": -0.1}], "meta-GGAs": [{"method": "LAK", "program": "VASP 6.6.1", "values": {"formation energy": -3.788}, "volume_above_measured_percent": -1.6}, {"method": "MS2", "program": "VASP 6.6.1", "values": {"formation energy": -3.411}, "volume_above_measured_percent": -1.1}, {"method": "r²SCAN", "program": "our DFT code", "notes": ["Its formation energy is from bcc Li (space group Im-3m), ω-Zr (space group P6/mmm, lower in r²SCAN than its usual form) and F₂ molecules."], "values": {"formation energy": -3.689, "cohesive energy": 5.26}, "volume_above_measured_percent": -1.2, "vCPU_hours": 0.028, "longest_run": "Our DFT code, r²SCAN relaxation (9 atoms, 5×5×5 k-mesh, 5 steps): 5 s on 4 vCPUs (AMD EPYC)"}, {"method": "r²SCAN+D3", "program": "our DFT code", "values": {"formation energy": -3.706}, "volume_above_measured_percent": -2.6, "vCPU_hours": 0.034, "longest_run": "Our DFT code, r²SCAN+D3 single point with band energies (9 atoms, 5×5×5 k-mesh, bands at 106 k-points): 7 s on 4 vCPUs (AMD EPYC)"}, {"method": "r²SCAN+D4", "program": "our DFT code", "values": {"formation energy": -3.713}, "volume_above_measured_percent": -1.9, "vCPU_hours": 0.03, "longest_run": "Our DFT code, r²SCAN+D4 single point with band energies (9 atoms, 5×5×5 k-mesh, bands at 106 k-points): 6 s on 4 vCPUs (AMD EPYC)"}, {"method": "r²SCAN+rVV10", "program": "our DFT code", "values": {"formation energy": -3.719, "cohesive energy": 5.34}, "volume_above_measured_percent": -2.8, "vCPU_hours": 0.032, "longest_run": "Our DFT code, r²SCAN+rVV10 relaxation (9 atoms, 5×5×5 k-mesh, 10 steps): 7 s on 4 vCPUs (AMD EPYC)", "notes_on_the_results": {"notes": ["Its formation energy is from bcc Li (space group Im-3m), ω-Zr (space group P6/mmm, lower in r²SCAN+rVV10 than its usual form) and F₂ molecules."]}}, {"method": "SCAN", "program": "VASP 6.6.1", "values": {"formation energy": -3.721}, "volume_above_measured_percent": -2.3}], "hybrid functionals": [{"method": "B3LYP", "program": "our DFT code", "values": {"formation energy": -3.738}, "volume_above_measured_percent": 2.1, "vCPU_hours": 0.11, "longest_run": "Our DFT code, B3LYP relaxation (9 atoms, 4×4×4 k-mesh, 5 steps): 10 s on 16 vCPUs (AMD EPYC)"}, {"method": "HSE06", "program": "our DFT code", "values": {"formation energy": -3.581}, "volume_above_measured_percent": 0.7, "vCPU_hours": 0.097, "longest_run": "Our DFT code, HSE06 relaxation (9 atoms, 4×4×4 k-mesh, 5 steps): 8 s on 16 vCPUs (AMD EPYC)"}, {"method": "HSE06+D3", "program": "our DFT code", "values": {"formation energy": -3.593}, "volume_above_measured_percent": -2.8, "vCPU_hours": 0.12, "longest_run": "Our DFT code, HSE06+D3 relaxation (9 atoms, 4×4×4 k-mesh, 5 steps): 10 s on 16 vCPUs (AMD EPYC)"}, {"method": "HSEsol", "program": "our DFT code", "values": {"formation energy": -3.599}, "volume_above_measured_percent": -2.5, "vCPU_hours": 0.17, "longest_run": "Our DFT code, HSEsol relaxation (9 atoms, 4×4×4 k-mesh, 4 steps): 21 s on 16 vCPUs (AMD EPYC)"}, {"method": "PBE0", "program": "our DFT code", "values": {"formation energy": -3.591}, "volume_above_measured_percent": 0.6, "vCPU_hours": 0.13, "longest_run": "Our DFT code, PBE0 relaxation (9 atoms, 4×4×4 k-mesh, 6 steps): 16 s on 16 vCPUs (AMD EPYC)"}, {"method": "r²SCAN0", "program": "our DFT code", "values": {"formation energy": -3.79}, "volume_above_measured_percent": -3.0, "vCPU_hours": 0.17, "longest_run": "Our DFT code, r²SCAN0 relaxation (9 atoms, 4×4×4 k-mesh, 6 steps): 22 s on 16 vCPUs (AMD EPYC)"}, {"method": "r²SCANh", "program": "our DFT code", "values": {"formation energy": -3.73}, "volume_above_measured_percent": -1.9, "vCPU_hours": 0.13, "longest_run": "Our DFT code, r²SCANh relaxation (9 atoms, 4×4×4 k-mesh, 6 steps): 14 s on 16 vCPUs (Intel Xeon)"}]}, "without_a_value": [{"methods": ["AM05 in VASP"], "why": "It gave no result. The electrons did not reach self-consistency."}, {"methods": ["revTPSS in VASP"], "why": "Our set-up doesn't run it."}, {"methods": ["r²SCAN-L in VASP"], "why": "Our set-up doesn't run it."}, {"methods": ["OFR2 in VASP"], "why": "Our set-up doesn't run it."}]}